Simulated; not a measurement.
{"formula": "Sc5O5N", "space_group": "C2/m", "property": "electric field gradients and quadrupole couplings", "method": {"name": "r²SCAN", "program": "dft", "known_error": "In our tests on 74 crystals, 83 quadrupole couplings of various elements lay typically 10% from the measured ones, and within 25% four times in five, though small ones can be far off."}, "notes": ["The gradients are for atoms at rest. Vzz is the tensor's principal value of largest size. A coupling is the size of eQVzz/h, for the isotope's tabulated quadrupole moment Q (Stone, IAEA, INDC(NDS)-0833, 2021). A site's number counts its element's sites in the structure's order."], "caution": "Some of these results are doubtful; see the notes after them.", "values": {"sites": {"Sc1": {"Vzz_1e21_V_per_m2": -6.47, "asymmetry": 0.21, "Vzz_axis": "along b (towards a neighbouring N)", "isotope": "45Sc", "quadrupole_coupling_size_MHz": 34.4, "highest_NQR_line_MHz": 7.34}, "Sc2": {"Vzz_1e21_V_per_m2": -2.16, "asymmetry": 0.49, "Vzz_axis": "along its bonds to N and O", "isotope": "45Sc", "quadrupole_coupling_size_MHz": 11.5, "highest_NQR_line_MHz": 2.4}, "Sc3": {"Vzz_1e21_V_per_m2": 2.67, "asymmetry": 0.87, "Vzz_axis": "along b (towards a neighbouring O)", "isotope": "45Sc", "quadrupole_coupling_size_MHz": 14.2, "highest_NQR_line_MHz": 2.8}, "O1": {"Vzz_1e21_V_per_m2": 1.96, "asymmetry": 0.86, "isotope": "17O", "quadrupole_coupling_size_MHz": 1.21, "highest_NQR_line_MHz": 0.328}, "O2": {"Vzz_1e21_V_per_m2": -1.57, "asymmetry": 0.46, "isotope": "17O", "quadrupole_coupling_size_MHz": 0.969, "highest_NQR_line_MHz": 0.28}, "O3": {"Vzz_1e21_V_per_m2": -1.47, "asymmetry": 0.32, "isotope": "17O", "quadrupole_coupling_size_MHz": 0.913, "highest_NQR_line_MHz": 0.269}, "N": {"Vzz_1e21_V_per_m2": 0.42, "asymmetry": 0.85, "isotope": "14N", "quadrupole_coupling_size_MHz": 0.209, "highest_NQR_line_MHz": 0.201}}}, "structure": {"cell": {"a": 9.942, "b": 4.349, "c": 6.236, "beta": 108.57}, "sites": [["Sc", "2a", 0, 0, 0], ["Sc", "4i", 0.3363, 0, 0.6651], ["Sc", "4i", 0.3462, 0, 0.1786], ["O", "2d", 0, 0.5, 0.5], ["O", "4i", 0.1769, 0, 0.8512], ["O", "4i", 0.1779, 0, 0.3269], ["N", "2b", 0, 0.5, 0]], "relaxed_in": "r²SCAN", "starting_structure": "a calculated one from the Alexandria database"}, "ground_state": {"method": "r²SCAN", "program": "dft", "energy_above_hull_meV_per_atom": 47, "magnetic_order": "none"}, "notes_on_the_results": {"notes": ["At O1, O2, O3 and N, a coarser mesh of k-points may change the gradient by up to a quarter, or by 0.04 × 10²¹ V/m² where it is small.", "Where the asymmetry is near 1, Vzz's sign and axis say little."]}, "run_times": {"this_property": ["r²SCAN single point with electric field gradients, 2 runs (11 atoms): 12 s (784 k-points) and 16 s (1,470 k-points) on 16 vCPUs (AMD EPYC)."]}}